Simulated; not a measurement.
{"formula": "Ag2Au3Al2", "space_group": "C2/m", "property": "electric field gradients and quadrupole couplings", "method": {"name": "r²SCAN", "program": "dft", "known_error": "These runs use's own PAW data, which differ from the ground state's."}, "notes": ["The gradients are for atoms at rest. Vzz is the tensor's principal value of largest size. A coupling is the size of eQVzz/h, for the isotope's tabulated quadrupole moment Q (Stone, IAEA, INDC(NDS)-0833, 2021). A site's number counts its element's sites in the structure's order.", "Spin–orbit coupling is left out, which can move the gradients at and beside Au. In our tests it moved some heavy elements' by next to nothing, and Bi's in Bi₂Se₃ by over half."], "caution": "Some of these results are doubtful; see the notes after them.", "values": {"sites": {"Ag": {"Vzz_1e21_V_per_m2": -2.92, "asymmetry": 0.15}, "Au1": {"Vzz_1e21_V_per_m2": -15.0, "asymmetry": 0.8, "Vzz_axis": "at 55° to its shortest bond (to Al)", "isotope": "197Au", "quadrupole_coupling_size_MHz": 199, "highest_NQR_line_MHz": 110}, "Au2": {"Vzz_1e21_V_per_m2": 11.0, "asymmetry": 0.35, "Vzz_axis": "along b", "isotope": "197Au", "quadrupole_coupling_size_MHz": 145, "highest_NQR_line_MHz": 74.0}, "Al": {"Vzz_1e21_V_per_m2": 2.67, "asymmetry": 0.08, "isotope": "27Al", "quadrupole_coupling_size_MHz": 9.47, "highest_NQR_line_MHz": 2.84}}}, "structure": {"cell": {"a": 9.238, "b": 4.141, "c": 6.799, "beta": 110.49}, "sites": [["Ag", "4i", 0.3544, 0, 0.2173], ["Au", "2a", 0, 0, 0], ["Au", "4i", 0.1283, 0, 0.4448], ["Al", "4i", 0.3515, 0, 0.7953]], "relaxed_in": "r²SCAN", "starting_structure": "a calculated one from the Alexandria database"}, "ground_state": {"method": "r²SCAN", "program": "dft", "energy_above_hull_meV_per_atom": 101, "magnetic_order": "none"}, "notes_on_the_results": {"notes": ["By Löwdin's projections in the DFT code, Au1's d orbitals hold 9.64 electrons, and dxy + dx²−y² − (dxz + dyz)/2 − dz² is +0.02, with z along the axis of Vzz; Au2's d orbitals hold 9.68 electrons, and dxy + dx²−y² − (dxz + dyz)/2 − dz² is −0.01, with z along the axis of Vzz. These counts move charge from anions to cations, so they compare only between sites with like neighbours, and to about 0.03 electron. A positive imbalance makes Vzz more positive, but uneven p orbitals, which aren't counted, often outweigh it.", "The gradient at Au1 and Au2 is less sure than the known error says. Those of linear gold(I) were 11 to 38% too small, and those of square-planar gold(III) up to 1.9 mm/s off, most of all where the measured one is near zero.", "At Ag and Al, a coarser mesh of k-points may change the gradient by up to a quarter, or by 0.04 × 10²¹ V/m² where it is small."]}, "run_times": {"this_property": ["r²SCAN single point with electric field gradients (7 atoms, 3,750 k-points): 37 s on 16 vCPUs (Intel Xeon).", "r²SCAN single point with electric field gradients on a coarser k-mesh as a check (7 atoms, 1,536 k-points): 2.0 min on 4 vCPUs (Intel Xeon).", "r²SCAN single point (7 atoms, 810 k-points): 14 s on 16 vCPUs (AMD EPYC).", "Together these used 22 vCPU-minutes."]}}